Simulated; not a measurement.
{"formula": "Fr2KYF6", "space_group": "Fm-3m", "property": "band gap", "method": {"name": "HSE06, without phonons or spin–orbit coupling, but for the values that name the coupling", "program": "dft"}, "notes": ["HSE06's band edges were sought on its k-mesh, at points where the ground state's bands lie at or near their edges, and where its own levels pointed to a narrower gap. So a place that symmetry doesn't fix is usually taken from those bands, and is only rough.", "The change that spin–orbit coupling makes to the gap is from HSE06 made self-consistent with it.", "Coordinates of k are in the reciprocal axes of the conventional cell.", "The remaining notes are on the crystal's structure and ground state.", "Nearly all the compounds of Fr from which the hull is built are copies of like elements' compounds, so a missing competing phase is likelier than usual."], "values": {"band_gap_eV": 8.35, "gap_type": "indirect", "valence_top_at": "near k = (0.67, 0.67, 0)", "conduction_bottom_at": "Γ", "least_direct_gap_eV": 8.39, "least_direct_gap_at": "Γ", "band_gap_with_spin_orbit_eV": 8.09, "gap_type_with_spin_orbit": "direct, or nearly so", "least_direct_gap_with_spin_orbit_eV": 8.09}, "structure": {"cell": {"a": 9.506}, "sites": [["Fr", "8c", 0.25, 0.25, 0.25], ["K", "4a", 0, 0, 0], ["Y", "4b", 0.5, 0.5, 0.5], ["F", "24e", 0.2716, 0, 0]], "relaxed_in": "r²SCAN", "starting_structure": "a guess, made by putting other elements into another crystal's structure, with its cell estimated from like compounds, by learned potentials and a fit to DFT's volumes"}, "ground_state": {"method": "r²SCAN", "program": "dft", "energy_above_hull_meV_per_atom": 0, "band_gap_eV": 7.19, "band_gap_with_spin_orbit_eV": 7.07, "magnetic_order": "none"}, "notes_on_the_results": {"on_the_method": {"known_error": "In our tests on 19 halides to which it gave over 6 eV, HSE06 was 2 eV narrower than the measured gap on average."}}, "run_times": {"this_property": ["HSE06 single point with band energies, 2 runs (10 atoms): 8 s (3×3×3 k-mesh, bands at 4 k-points) and 11 s (16 k-points, bands at 2 k-points) on 16 vCPUs.", "HSE06+SOC single point with band energies (10 atoms, 16 k-points, bands at 2 k-points): 86 s on 32 vCPUs (AMD EPYC).", "Together these used 51 vCPU-minutes."]}}